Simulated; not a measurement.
{"formula": "Sc8CoAu2", "space_group": "C2/m", "property": "magnetic moments under pressure", "method": {"name": "r²SCAN, from cells of slightly less and more volume with the shape and atoms relaxed, at 0 K", "program": "dft", "known_error": "In our tests of r²SCAN on three strongly magnetic metals, the net moment's fall with pressure was within 12% of the measured one in two of them, but three times too small in YFe₂, and in 29 crystals whose d ln m/d ln V was 1 or more, another meta-GGA found no magnetic order in half, and typically differed by a factor of two in the rest."}, "notes": ["The values leave out spin–orbit coupling.", "The remaining notes are on the crystal's structure and ground state.", "r²SCAN puts the magnetic metals Cr, Fe and Co too low in energy beside many of their compounds, so one that has been made can seem unstable, most of all where that element is among its competing phases.", "r²SCAN can give a metal moments that are too large, or that the real one lacks, and can choose the wrong order."], "structure": {"cell": {"a": 15.944, "b": 4.794, "c": 6.367, "beta": 109.05}, "sites": [["Sc", "4i", 0.0947, 0, 0.4355], ["Sc", "4i", 0.1593, 0, 0.9581], ["Sc", "4i", 0.3024, 0, 0.7095], ["Sc", "4i", 0.4746, 0, 0.2086], ["Co", "2a", 0, 0, 0], ["Au", "4i", 0.3169, 0, 0.2981]], "relaxed_in": "r²SCAN", "starting_structure": "a guess, made by putting other elements into a known structure and scaling its cell"}, "values": {"log_moment_slope_with_log_volume": 0.67, "hydrostatic_bulk_modulus_GPa": 76.8}, "ground_state": {"method": "r²SCAN", "program": "dft", "energy_above_hull_meV_per_atom": 8, "magnetic_order": "ferromagnetic"}, "notes_on_the_results": {"notes": ["With 2% less and more volume (steps of 0.02 in ln V), and the shape and atoms relaxed, in the same magnetic order, the pressure changes by +1.59 and −1.48 GPa, which is a bulk modulus of 76.8 GPa. Each 1% of volume changes a by 0.38%, b by 0.28% and c by 0.33%, and the angles too.", "The integral of the spin density's size, which is 0.25 μB per atom, changes by −1.63% when squeezed and by +1.06% when stretched, so d ln m/d ln V is 0.67. The net moment changes by +0.011 and −0.012 μB per formula unit."]}, "run_times": {"this_property": ["r²SCAN relaxation in a fixed cell, 7 runs (11 atoms, 432 k-points, spin-polarised): from 97 s (2 steps) to 3.2 min (3 steps) on 16 vCPUs (Intel Xeon), summing to 17 min."]}}